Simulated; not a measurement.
{"formula": "Rb3Co(CN)6", "space_group": "P2_1/c", "property": "electric field gradients and quadrupole couplings", "method": {"name": "r²SCAN", "program": "dft", "known_error": "In our tests on 74 crystals, 83 quadrupole couplings of various elements lay typically 10% from the measured ones, and within 25% four times in five, though small ones can be far off."}, "notes": ["The gradients are for atoms at rest. Vzz is the tensor's principal value of largest size. A coupling is the size of eQVzz/h, for the isotope's tabulated quadrupole moment Q (Stone, IAEA, INDC(NDS)-0833, 2021). A site's number counts its element's sites in the structure's order.", "The remaining notes are on the crystal's structure and ground state.", "The gap in r²SCAN is typically 20 to 30% too narrow, by our tests.", "r²SCAN puts the magnetic metals Cr, Fe and Co too low in energy beside many of their compounds, so this crystal's energy above the hull may be too high."], "caution": "Some of these results are doubtful; see the notes after them.", "values": {"sites": {"Rb1": {"Vzz_1e21_V_per_m2": -3.41, "asymmetry": 0.88, "isotope": "87Rb", "quadrupole_coupling_size_MHz": 11.0, "highest_NQR_line_MHz": 6.17}, "Rb2": {"Vzz_1e21_V_per_m2": -3.34, "asymmetry": 0.48, "isotope": "87Rb", "quadrupole_coupling_size_MHz": 10.8, "highest_NQR_line_MHz": 5.6}, "Co": {"Vzz_1e21_V_per_m2": -0.77, "asymmetry": 0.65, "Vzz_axis": "towards a neighbouring C", "isotope": "59Co", "quadrupole_coupling_size_MHz": 7.85, "highest_NQR_line_MHz": 1.61}, "C1": {"Vzz_1e21_V_per_m2": -5.69, "asymmetry": 0.01}, "C2": {"Vzz_1e21_V_per_m2": -5.47, "asymmetry": 0.05}, "C3": {"Vzz_1e21_V_per_m2": -5.52, "asymmetry": 0.02}, "N1": {"Vzz_1e21_V_per_m2": -7.07, "asymmetry": 0.01, "isotope": "14N", "quadrupole_coupling_size_MHz": 3.5, "highest_NQR_line_MHz": 2.63}, "N2": {"Vzz_1e21_V_per_m2": -7.31, "asymmetry": 0.05, "isotope": "14N", "quadrupole_coupling_size_MHz": 3.61, "highest_NQR_line_MHz": 2.75}, "N3": {"Vzz_1e21_V_per_m2": -7.33, "asymmetry": 0.04, "isotope": "14N", "quadrupole_coupling_size_MHz": 3.62, "highest_NQR_line_MHz": 2.75}}}, "structure": {"cell": {"a": 7.242, "b": 10.615, "c": 8.688, "beta": 108.04}, "sites": [["Rb", "2a", 0, 0, 0], ["Rb", "4e", 0.4986, 0.2281, 0.1269], ["Co", "2c", 0, 0, 0.5], ["C", "4e", 0.1163, 0.6592, 0.0228], ["C", "4e", 0.1738, 0.0556, 0.3925], ["C", "4e", 0.181, 0.0463, 0.6983], ["N", "4e", 0.1952, 0.7439, 0.5406], ["N", "4e", 0.2811, 0.0895, 0.3254], ["N", "4e", 0.2936, 0.0731, 0.8219]], "relaxed_in": "r²SCAN", "starting_structure": "a calculated one from the Materials Cloud three-dimensional crystals database, as copied in the data set Massive Atomic Diversity"}, "ground_state": {"method": "r²SCAN", "program": "dft", "energy_above_hull_meV_per_atom": 38, "magnetic_order": "none"}, "notes_on_the_results": {"notes": ["By Löwdin's projections, Co's d orbitals hold 7.61 electrons, and dxy + dx²−y² − (dxz + dyz)/2 − dz² is 0.00, with z along the axis of Vzz. These counts move charge from anions to cations, so they compare only between sites with like neighbours, and to about 0.03 electron. A positive imbalance makes Vzz more positive, but uneven p orbitals, which aren't counted, often outweigh it.", "Where the asymmetry is near 1, Vzz's sign and axis say little."]}, "run_times": {"this_property": ["r²SCAN single point with electric field gradients (32 atoms, 60 k-points): 13 s on 16 vCPUs (AMD EPYC).", "r²SCAN single point (32 atoms, 60 k-points): 20 s on 16 vCPUs (AMD EPYC).", "Together these used 8.8 vCPU-minutes."]}}